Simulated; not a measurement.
{"material": "amorphous SiO₂/largely crystalline HfO₂ with an oxide layer of 50% Ra and 50% Zr, at 10.9×10¹⁴ cations/cm²", "family": "thinner and thicker dipole layers between amorphous silica and largely crystalline hafnia", "design": {"dopant": "Ra", "codopant": "Zr", "share": 50, "cations": 12}, "added_cations_1e14_per_cm2": {"Ra": 5.44, "Zr": 5.44}, "method": "Learned potentials made this structure. NEP89 quenched the two films, and PET-MAD relaxed them, and then, with every mass set to 25 u, melted the middle of the stack at 5000 K, held it at 3200 K for 4.5 ps, cooled it to 1400 K in 9 ps and then to 100 K, and relaxed it. r²SCAN at 500 eV (PAW, Γ point, dipole correction) then relaxed it for up to 12 steps, towards 0.12 eV/Å. Atoms tagged 0 stayed where the potentials put them, and those tagged 2 moved as one body. The undoped stacks' and crystalline oxides' values were calculated beforehand in the DFT code, with the same PAW files. A threshold shift is the vacuum step of a blank, which is the same stack with a layer of HfO₂, less this stack's. The blank's layer has as many cations as this one. What HSE06 adds to the blank is taken from a blank with eight. No cell was tested for whether bonds still join the silica to the hafnia.", "check_against_measurements": "At this dose the method failed its check. With La, Al and Y, mean shifts from the blank were 0.37 V off, where predicting no shift gives 0.29, though the three came out in the measured order. From the stack with no layer, which wasn't the check's zero, they were 0.20 V off. The measured values were interpolated or scaled from other doses, and the other elements and quantities are unchecked at this one. No measured shift was compared for Ra. No measured shift was compared for Zr.", "limits": "There is no silicon channel, gate metal or fixed charge, and the layer was put at the interface by hand. The potentials have no explicit long-range electrostatics. PET-MAD's energies favour large dipoles more than r²SCAN's do, so it probably exaggerates differences between layers. The slab's free faces can set its gap. The melt's height is fixed by an assumed volume for each oxide, which the added thickness mostly repeats.", "note": "This is one small glass. Its step scatters from glass to glass by 0.6 to 1.2 V, depending on the layer, so only the mean of many is a prediction. A state's shares are as the DFT code divides it among the atoms, and another division would give other shares.", "zero_of_the_shifts": "The blank only adds HfO₂ to HfO₂, which should shift nothing, yet its vacuum step lies 0.41 ± 0.05 V from that of the stack with no layer, for an unknown cause. So the zero of these shifts is unsure by about that much, and those from the blank were mostly more negative than the measured ones.", "threshold_shift_of_all_cells_V": {"mean": -0.946, "standard_error": 0.072, "cells": 127, "mean_from_the_stack_with_no_layer": -0.534}, "r2SCAN": {"vacuum_step_hafnia_less_silica_eV": 0.121, "slab_gap_eV": 3.094, "highest_filled_state_shares": {"O": 0.92, "Si": 0.0, "Hf": 0.08, "Ra": 0.0, "Zr": 0.0}, "lowest_empty_state_shares": {"O": 0.39, "Si": 0.06, "Hf": 0.0, "Ra": 0.04, "Zr": 0.51}, "threshold_shift_V": -2.065, "largest_force_left_eV_per_angstrom": 0.092, "dopants": {"Ra": {"effective_coordination_number": 5.67, "oxygen_bond_angstrom": 2.79, "share_of_its_oxygens_on_Si": 0.43, "share_of_its_oxygens_on_Hf": 0.39}, "Zr": {"effective_coordination_number": 4.78, "oxygen_bond_angstrom": 2.05, "share_of_its_oxygens_on_Si": 0.52, "share_of_its_oxygens_on_Hf": 0.24}}, "Si_O_Si_bridges": 41, "oxygens_on_one_Si": 14, "O_O_bonds": 0}, "structure_from_the_learned_potentials": {"cell_angstrom": [10.5, 10.5, 31.0], "elements": "O O O O O Si Si O O O O O O O Si O O Si O O O Si Si Si Si O O Si O O O Si O Si O O O O O O O Si O O O Si O Si O O Si Si O O Si O Si O O Si Si O O O Si O Si O O Si O Si Hf Hf Hf Hf Hf O O O O Hf O O Hf O Hf Hf Hf O O O O Hf O Hf O O O O O O O O O O O O O O O Hf Hf O Hf O Hf O O O Hf O Hf O O O O Hf O Hf O Hf Hf Hf O O O O O O O O O Hf O O O Ra Zr O Zr O O Zr Ra Ra O O O O Ra O O O Zr O Zr O O Zr Ra O Ra O", "tags": "111011110011111000011110100010110000011011011000010000010010110001100001212121212122212122111222111222212211211212212212111122111111212212212211111111111111111111111111111111", "positions_angstrom": [[3.766, 1.242, 14.805], [1.926, 7.525, 10.426], [2.584, 4.587, 9.849], [6.349, 4.383, 5.695], [6.968, 8.824, 9.352], [5.367, 1.626, 15.11], [3.943, 4.384, 10.788], [5.007, 5.666, 11.021], [3.03, 7.819, 6.047], [0.044, 4.913, 8.426], [10.171, 0.216, 10.064], [9.422, 3.802, 12.474], [2.739, 9.735, 10.626], [7.335, 4.461, 11.033], [3.529, 0.173, 13.58], [4.617, 9.996, 6.216], [5.6, 1.878, 5.701], [1.66, 4.864, 8.482], [2.139, 3.711, 7.45], [8.068, 9.541, 14.023], [7.44, 7.101, 11.273], [8.552, 3.35, 11.239], [2.438, 8.642, 9.371], [7.954, 4.515, 5.959], [6.571, 5.836, 10.572], [3.749, 8.804, 8.396], [10.024, 2.492, 7.381], [2.183, 3.877, 5.829], [8.125, 1.719, 11.423], [4.959, 3.397, 7.775], [3.344, 1.11, 12.221], [9.234, 8.277, 14.153], [3.728, 3.622, 5.399], [8.817, 10.15, 6.095], [9.662, 0.844, 5.364], [1.021, 2.878, 5.233], [1.15, 9.013, 8.394], [3.44, 4.178, 12.319], [6.514, 6.26, 9.026], [2.187, 6.271, 7.887], [10.103, 8.084, 12.754], [3.832, 0.466, 10.787], [5.723, 0.973, 8.174], [9.497, 8.302, 9.752], [6.049, 0.458, 15.99], [6.803, 7.678, 8.246], [1.872, 5.429, 5.42], [10.202, 9.527, 8.878], [5.679, 7.827, 7.077], [6.06, 1.673, 13.596], [5.149, 3.364, 6.147], [10.038, 2.383, 5.753], [9.385, 9.998, 7.597], [8.171, 4.303, 7.575], [5.798, 0.552, 6.592], [4.938, 3.193, 10.222], [9.48, 3.697, 8.323], [8.848, 3.365, 5.213], [8.149, 9.745, 11.445], [4.233, 8.568, 6.882], [8.063, 8.411, 10.492], [9.278, 3.19, 9.811], [7.244, 10.468, 6.212], [8.555, 5.945, 5.443], [9.135, 7.288, 6.162], [7.364, 6.316, 18.248], [4.845, 2.214, 8.878], [8.223, 7.359, 7.521], [0.26, 7.228, 6.34], [1.817, 6.752, 6.375], [8.934, 8.699, 5.361], [9.282, 0.515, 11.41], [0.934, 1.379, 25.351], [5.092, 5.103, 21.589], [3.529, 3.129, 24.266], [10.132, 8.33, 21.64], [8.777, 6.629, 24.242], [3.256, 8.507, 20.144], [2.412, 4.878, 23.97], [3.639, 6.577, 22.145], [7.657, 4.88, 23.958], [2.663, 3.006, 20.064], [4.9, 3.133, 25.739], [7.342, 10.123, 25.776], [6.194, 1.378, 25.362], [6.475, 8.481, 19.885], [3.53, 6.631, 24.263], [8.049, 3.17, 19.906], [8.775, 10.129, 24.242], [2.086, 3.127, 25.787], [9.384, 3.146, 21.906], [0.887, 9.884, 21.515], [0.921, 6.933, 21.082], [6.194, 4.879, 25.359], [10.144, 3.129, 25.718], [0.938, 4.876, 25.353], [4.868, 6.614, 20.013], [1.47, 10.435, 18.606], [2.478, 7.132, 13.326], [4.939, 1.385, 23.78], [4.939, 8.379, 23.779], [7.343, 6.629, 25.773], [2.084, 6.629, 25.779], [1.513, 2.891, 18.425], [7.658, 8.378, 23.955], [10.186, 1.382, 23.761], [6.332, 6.783, 21.978], [1.582, 4.574, 20.801], [10.187, 8.383, 23.763], [0.689, 1.407, 15.896], [6.156, 10.017, 21.752], [6.196, 8.376, 25.357], [7.53, 6.658, 20.202], [7.342, 3.13, 25.775], [0.938, 8.38, 25.35], [9.012, 6.593, 22.095], [3.527, 10.132, 24.262], [4.898, 10.132, 25.734], [1.578, 1.733, 21.156], [2.083, 10.13, 25.783], [2.498, 10.313, 20.422], [9.261, 5.002, 19.917], [5.122, 1.305, 21.686], [8.926, 10.151, 22.112], [10.145, 6.63, 25.717], [4.898, 6.631, 25.739], [9.397, 1.169, 19.879], [5.035, 8.257, 21.455], [3.923, 1.305, 19.993], [2.74, 6.438, 20.109], [4.124, 3.147, 22.042], [10.336, 5.051, 21.605], [8.775, 3.13, 24.243], [10.262, 1.225, 21.688], [2.411, 1.381, 23.968], [10.186, 4.877, 23.765], [8.92, 8.387, 20.061], [2.413, 8.383, 23.969], [4.937, 4.884, 23.78], [3.905, 4.529, 19.856], [10.142, 10.135, 25.716], [7.658, 1.378, 23.964], [6.674, 3.089, 18.455], [7.612, 10.162, 20.347], [10.272, 8.975, 15.222], [7.06, 0.303, 18.55], [2.183, 9.816, 13.668], [7.479, 4.651, 14.275], [9.598, 0.568, 15.045], [3.572, 1.329, 9.434], [3.544, 5.544, 13.918], [5.725, 2.977, 15.883], [9.138, 2.851, 17.98], [7.39, 1.748, 17.152], [7.108, 8.594, 16.993], [2.16, 8.801, 16.6], [8.553, 6.97, 14.755], [6.844, 4.618, 20.716], [8.402, 2.126, 15.243], [9.086, 0.261, 16.984], [0.05, 5.126, 17.487], [2.155, 6.559, 18.216], [5.164, 5.922, 14.866], [6.95, 1.77, 20.952], [6.491, 10.472, 12.763], [4.836, 9.695, 13.554], [1.518, 8.374, 12.271], [2.31, 4.73, 15.091], [10.12, 0.647, 12.763], [0.165, 1.393, 17.961], [5.101, 5.029, 17.584], [3.711, 10.208, 22.123], [1.262, 2.907, 13.455], [5.379, 0.086, 11.049]]}, "structure_after_r2SCAN": {"cell_angstrom": [10.5, 10.5, 31.0], "elements": "O O O O O Si Si O O O O O O O Si O O Si O O O Si Si Si Si O O Si O O O Si O Si O O O O O O O Si O O O Si O Si O O Si Si O O Si O Si O O Si Si O O O Si O Si O O Si O Si Hf Hf Hf Hf Hf O O O O Hf O O Hf O Hf Hf Hf O O O O Hf O Hf O O O O O O O O O O O O O O O Hf Hf O Hf O Hf O O O Hf O Hf O O O O Hf O Hf O Hf Hf Hf O O O O O O O O O Hf O O O Ra Zr O Zr O O Zr Ra Ra O O O O Ra O O O Zr O Zr O O Zr Ra O Ra O", "tags": "111011110011111000011110100010110000011011011000010000010010110001100001212121212122212122111222111222212211211212212212111122111111212212212211111111111111111111111111111111", "positions_angstrom": [[3.418, 1.251, 14.588], [1.927, 7.474, 10.397], [2.578, 4.582, 9.818], [6.349, 4.383, 5.695], [6.97, 8.829, 9.324], [5.025, 1.694, 14.749], [3.912, 4.366, 10.78], [4.959, 5.665, 10.966], [3.03, 7.819, 6.047], [0.044, 4.913, 8.426], [10.088, 0.239, 10.026], [9.34, 3.834, 12.443], [2.635, 9.744, 10.539], [7.277, 4.474, 10.957], [3.217, 0.175, 13.364], [4.617, 9.996, 6.216], [5.6, 1.878, 5.701], [1.66, 4.864, 8.482], [2.139, 3.711, 7.45], [7.763, 9.408, 13.898], [7.357, 7.12, 11.242], [8.496, 3.381, 11.206], [2.426, 8.605, 9.361], [7.954, 4.515, 5.959], [6.524, 5.848, 10.535], [3.749, 8.804, 8.396], [10.024, 2.492, 7.381], [2.183, 3.877, 5.829], [8.011, 1.782, 11.301], [4.959, 3.397, 7.775], [3.088, 1.156, 12.034], [8.995, 8.226, 14.079], [3.728, 3.622, 5.399], [8.817, 10.15, 6.095], [9.662, 0.844, 5.364], [1.021, 2.878, 5.233], [1.15, 9.013, 8.394], [3.37, 4.183, 12.279], [6.484, 6.256, 8.985], [2.187, 6.271, 7.887], [9.808, 8.044, 12.64], [3.695, 0.491, 10.67], [5.723, 0.973, 8.174], [9.485, 8.316, 9.775], [5.797, 0.466, 15.457], [6.803, 7.678, 8.246], [1.872, 5.429, 5.42], [10.202, 9.527, 8.878], [5.679, 7.827, 7.077], [5.631, 1.77, 13.213], [5.149, 3.364, 6.147], [10.038, 2.383, 5.753], [9.385, 9.998, 7.597], [8.171, 4.303, 7.575], [5.798, 0.552, 6.592], [4.891, 3.157, 10.221], [9.48, 3.697, 8.323], [8.848, 3.365, 5.213], [7.999, 9.811, 11.378], [4.233, 8.568, 6.882], [8.034, 8.43, 10.514], [9.28, 3.212, 9.802], [7.244, 10.468, 6.212], [8.555, 5.945, 5.443], [9.135, 7.288, 6.162], [6.878, 6.413, 17.984], [4.818, 2.202, 8.872], [8.223, 7.359, 7.521], [0.26, 7.228, 6.34], [1.817, 6.752, 6.375], [8.934, 8.699, 5.361], [9.128, 0.562, 11.336], [0.31, 1.56, 25.031], [4.462, 5.272, 21.269], [2.904, 3.31, 23.946], [9.497, 8.514, 21.306], [8.152, 6.81, 23.922], [2.649, 8.693, 19.826], [1.788, 5.059, 23.65], [3.007, 6.755, 21.83], [7.033, 5.061, 23.638], [2.034, 3.193, 19.768], [4.275, 3.314, 25.419], [6.717, 10.305, 25.456], [5.569, 1.559, 25.042], [5.873, 8.624, 19.585], [2.905, 6.812, 23.943], [7.431, 3.341, 19.58], [8.15, 10.31, 23.922], [1.461, 3.308, 25.467], [8.741, 3.326, 21.626], [0.249, 10.074, 21.249], [0.276, 7.119, 20.741], [5.569, 5.06, 25.039], [9.519, 3.31, 25.398], [0.314, 5.058, 25.032], [4.272, 6.778, 19.701], [0.865, 10.607, 18.391], [2.098, 7.137, 13.34], [4.314, 1.566, 23.46], [4.315, 8.56, 23.459], [6.718, 6.81, 25.453], [1.46, 6.811, 25.459], [0.95, 3.091, 18.112], [7.034, 8.56, 23.635], [9.561, 1.564, 23.441], [5.692, 6.94, 21.689], [0.933, 4.765, 20.465], [9.562, 8.564, 23.443], [0.299, 1.437, 15.718], [5.515, 10.194, 21.402], [5.571, 8.558, 25.037], [6.902, 6.811, 19.905], [6.717, 3.311, 25.455], [0.313, 8.561, 25.03], [8.375, 6.786, 21.772], [2.902, 10.313, 23.942], [4.273, 10.313, 25.414], [0.92, 1.928, 20.847], [1.459, 10.311, 25.463], [1.869, 10.485, 20.169], [8.635, 5.146, 19.645], [4.499, 1.483, 21.367], [8.276, 10.326, 21.784], [9.52, 6.811, 25.397], [4.274, 6.812, 25.419], [8.748, 1.372, 19.573], [4.418, 8.42, 21.132], [3.281, 1.476, 19.698], [2.121, 6.605, 19.783], [3.482, 3.319, 21.737], [9.712, 5.237, 21.297], [8.151, 3.311, 23.923], [9.614, 1.408, 21.376], [1.786, 1.563, 23.648], [9.562, 5.059, 23.445], [8.32, 8.59, 19.707], [1.789, 8.564, 23.649], [4.312, 5.065, 23.46], [3.26, 4.721, 19.572], [9.518, 10.316, 25.396], [7.033, 1.56, 23.644], [6.121, 3.158, 18.122], [6.978, 10.332, 20.001], [9.985, 9.038, 15.089], [6.437, 0.405, 18.179], [1.863, 9.845, 13.477], [7.222, 4.635, 14.11], [9.238, 0.586, 14.848], [3.48, 1.355, 9.299], [3.416, 5.663, 13.783], [5.352, 3.012, 15.569], [8.586, 3.022, 17.635], [6.935, 1.831, 16.841], [6.716, 8.633, 16.673], [1.748, 9.021, 16.504], [8.456, 6.895, 14.771], [6.192, 4.775, 20.372], [7.997, 2.108, 14.883], [8.617, 0.382, 16.769], [-0.666, 5.452, 17.304], [1.569, 6.756, 17.916], [5.03, 6.164, 14.672], [6.312, 1.932, 20.612], [6.241, 10.474, 12.732], [4.502, 9.679, 13.302], [1.247, 8.342, 12.2], [2.406, 4.755, 15.062], [9.924, 0.67, 12.702], [-0.368, 1.578, 17.717], [4.536, 5.094, 17.28], [3.092, 10.393, 21.832], [1.149, 2.928, 13.543], [5.236, 0.103, 10.925]]}, "run_times": ["melt and quench of 2 cells with the learned potential PET-MAD, 64 runs (174 atoms): 2,303 to 6,166 s each on 4 vCPUs (AMD EPYC, Intel Xeon).", "r²SCAN relaxation, 127 runs (174 atoms): 258 to 2,136 s each on 16 vCPUs (AMD EPYC, Intel Xeon).", "HSE06 single point, 4 runs (174 atoms): 678 to 1,135 s each on 16 vCPUs (AMD EPYC)."]}